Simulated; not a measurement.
{"material": "amorphous Al₀.₆B₀.₄O₀.₃₃N₀.₇₈ on Si", "family": "amorphous insulators on silicon, germanium and other cubic channels", "design": {"channel": "Si", "host": "Al", "guest": "B", "share": 0.4, "nitrogen": 0.7}, "what": "one periodic stack of amorphous Al₀.₆B₀.₄O₀.₃₃N₀.₇₈ and Si(001), with two interfaces", "formula": "Al45B30N67O28Si88", "method": "A stack is periodic, with two abrupt interfaces on Si(001), and has no native oxide, interlayer, hydrogen or fixed charge. The insulator has just enough extra anions to take the electrons of the faces' cut bonds. The insulator was melted and quenched between the faces by the learned potential PET-MAD, with every mass set to 25 u, under restraints that keep the channel whole, its back bonds free of anions, the anions apart and the film unpolarised. Then r²SCAN relaxed it for up to about eight steps at one k-point, with the channel's inner planes held, and lined up the two sides by the potentials at their atoms. The insulator's edges are medians over 6 cells of the glass alone, which PET-MAD quenched and r²SCAN relaxed. They are from PBE0 with 1/ε∞ of exact exchange, in one snapshot of PET-MAD's zero-point and 300 K vibrations. The channel's edges are HSE06's at r²SCAN's lattice, with the valence edge raised as spin–orbit coupling raises r²SCAN's. The code is our DFT code, but for the channel's lattice and spin–orbit shift and the glass's ε∞, which are VASP's.", "check_against_measurements": {"summary": "This method failed its check, against internal photoemission from one group on 12 channels and photoemission from seven groups on silicon. Between channels, a change in the insulator's conduction edge over the channel's valence edge was 0.68 eV off (root mean square), where 0.5 was allowed and predicting no change gives 0.70. A change of insulator was 0.69 eV off for electrons, against 0.64, and 0.87 for holes, against 0.92. Without silica, both were about twice as far off as predicting no change. Against internal photoemission, the conduction edges of insulators other than silica lay 0.5 eV too low on silicon, on average, and 0.5 eV too high on germanium. Barriers for holes were 0.7 eV too high on average, and Al₂O₃'s and HfO₂'s on silicon 0.9 to 2.3 eV too high. Nine of the alloy channels weren't compared, SiGe among them. The channel's gap, which the barrier for electrons subtracts, is unchecked, as are the density, the permittivity and the bonds.", "properties": {}}, "caveats": ["The potential feels no long-range field, and it sets where the ions near the interface end up, and so the interface's dipole. Melting eight pairs again in r²SCAN moved their mean barriers by up to 0.7 eV, and the standard errors leave that out.", "A stack has a gap if r²SCAN gives it over 0.3 eV at its one k-point. The others are averaged in, and the mean is unsound if they are the majority.", "By our own rule, a cell is partly crystallised if its cations' strongest Bragg peak is over half a perfect crystal's. Glassy ones have 0.15 to 0.4 of it, and some lie between.", "The hybrid's gaps of these glasses can miss those of real films by about 2 eV either way. Silica's is 9.9 eV against a measured 8.9 (Afanas'ev and Stesmans, 2000)."], "why_null": "On silicon, melts by this potential put the conduction edges of Al₂O₃, AlN and ZrO₂ 0.9 to 1.7 eV below those from internal photoemission, so such melts' barriers are left null where the cations are mostly Al or mostly Zr.", "against_photoemission": "This very pair wasn't compared. In the check's AlN on Si, the insulator's conduction edge over the channel's valence edge is 1.70 eV below one group's measured value, and the barrier for holes is 0.53 eV below what follows from that group's gap of the insulator. Nitrogen moves the valence edge, and this design may miss by another amount.", "this_stack": {"electron_barrier_ev": null, "hole_barrier_ev": null, "r2scan_gap_at_one_k_point_ev": 0.928}, "mean_of_all_stacks": {"electron_barrier_ev": null, "hole_barrier_ev": null, "percent_with_a_gap": 70.0}, "partly_crystallised": false, "strongest_bragg_peak_of_the_cations": 0.175, "mean_atom_of_the_channel_faces": {"bonds_to_insulator_anions": 2.0, "bonds_to_insulator_cations": 0.438, "bonds_along_the_face": 0.0, "share_with_under_four_bonds": 0.0}, "largest_force_left_ev_angstrom": 0.048, "quench_ps": 13.8, "structure_from_learned_potential": {"lattice_angstrom": [[10.88, 0.0, 0.0], [0.0, 10.88, 0.0], [0.0, 0.0, 31.343]], "sites_fractional": [["Si", 0.9739, 0.9846, 0.4309], ["Si", 0.2786, 0.274, 0.4465], ["Si", 0.9919, 0.46, 0.4297], ["Si", 0.2672, 0.7945, 0.4404], ["Si", 0.5099, 0.9572, 0.4479], ["Si", 0.7549, 0.2894, 0.4361], ["Si", 0.4774, 0.4857, 0.4326], ["Si", 0.7733, 0.757, 0.4298], ["Si", 0.1373, 0.3546, 0.3901], ["Si", 0.3874, 0.1174, 0.4028], ["Si", 0.1285, 0.8858, 0.3903], ["Si", 0.3605, 0.6317, 0.3953], ["Si", 0.6193, 0.3832, 0.3874], ["Si", 0.8613, 0.1335, 0.3939], ["Si", 0.6225, 0.8651, 0.3909], ["Si", 0.8896, 0.6182, 0.3898], ["Si", 0.9984, 0.2432, 0.3478], ["Si", 0.2595, 0.0102, 0.3502], ["Si", 0.0067, 0.7523, 0.3473], ["Si", 0.2465, 0.5001, 0.3486], ["Si", 0.4965, 0.2433, 0.3501], ["Si", 0.7448, 0.0002, 0.3489], ["Si", 0.4941, 0.7441, 0.3484], ["Si", 0.7531, 0.5032, 0.3465], ["Si", 0.125, 0.125, 0.3037], ["Si", 0.375, 0.375, 0.3037], ["Si", 0.125, 0.625, 0.3037], ["Si", 0.375, 0.875, 0.3037], ["Si", 0.625, 0.125, 0.3037], ["Si", 0.875, 0.375, 0.3037], ["Si", 0.625, 0.625, 0.3037], ["Si", 0.875, 0.875, 0.3037], ["Si", 0.0, 0.0, 0.2603], ["Si", 0.25, 0.25, 0.2603], ["Si", 0.0, 0.5, 0.2603], ["Si", 0.25, 0.75, 0.2603], ["Si", 0.5, 0.0, 0.2603], ["Si", 0.75, 0.25, 0.2603], ["Si", 0.5, 0.5, 0.2603], ["Si", 0.75, 0.75, 0.2603], ["Si", 0.125, 0.375, 0.2169], ["Si", 0.375, 0.125, 0.2169], ["Si", 0.125, 0.875, 0.2169], ["Si", 0.375, 0.625, 0.2169], ["Si", 0.625, 0.375, 0.2169], ["Si", 0.875, 0.125, 0.2169], ["Si", 0.625, 0.875, 0.2169], ["Si", 0.875, 0.625, 0.2169], ["Si", 0.0, 0.25, 0.1736], ["Si", 0.25, 0.0, 0.1736], ["Si", 0.0, 0.75, 0.1736], ["Si", 0.25, 0.5, 0.1736], ["Si", 0.5, 0.25, 0.1736], ["Si", 0.75, 0.0, 0.1736], ["Si", 0.5, 0.75, 0.1736], ["Si", 0.75, 0.5, 0.1736], ["Si", 0.125, 0.125, 0.1302], ["Si", 0.375, 0.375, 0.1302], ["Si", 0.125, 0.625, 0.1302], ["Si", 0.375, 0.875, 0.1302], ["Si", 0.625, 0.125, 0.1302], ["Si", 0.875, 0.375, 0.1302], ["Si", 0.625, 0.625, 0.1302], ["Si", 0.875, 0.875, 0.1302], ["Si", 0.0024, 0.002, 0.0864], ["Si", 0.2525, 0.2494, 0.0849], ["Si", 0.9921, 0.5118, 0.0895], ["Si", 0.2508, 0.7493, 0.0872], ["Si", 0.4898, 0.0086, 0.0851], ["Si", 0.7493, 0.2502, 0.0882], ["Si", 0.5006, 0.4969, 0.0848], ["Si", 0.746, 0.7533, 0.0874], ["Si", 0.1174, 0.3843, 0.0503], ["Si", 0.3703, 0.1318, 0.0347], ["Si", 0.1339, 0.8809, 0.0445], ["Si", 0.3762, 0.6276, 0.0417], ["Si", 0.6201, 0.3605, 0.0427], ["Si", 0.8832, 0.137, 0.0448], ["Si", 0.617, 0.8767, 0.0458], ["Si", 0.8757, 0.6383, 0.0437], ["Si", 0.9843, 0.2915, 0.002], ["Si", 0.2601, 0.982, 0.9934], ["Si", 0.0198, 0.7528, 0.0005], ["Si", 0.2094, 0.532, 0.0085], ["Si", 0.5288, 0.2198, 0.9885], ["Si", 0.7313, 0.0259, 0.0106], ["Si", 0.4684, 0.7836, 0.0003], ["Si", 0.7677, 0.4799, 0.0096], ["Al", 0.8964, 0.7865, 0.5951], ["B", 0.463, 0.07, 0.7377], ["Al", 0.5396, 0.9687, 0.8485], ["N", 0.0637, 0.5988, 0.9027], ["O", 0.139, 0.4786, 0.8378], ["N", 0.1968, 0.6171, 0.6216], ["N", 0.8306, 0.0607, 0.5252], ["Al", 0.8044, 0.5801, 0.7586], ["Al", 0.5998, 0.51, 0.5743], ["N", 0.4294, 0.9798, 0.635], ["B", 0.4869, 0.6897, 0.7884], ["O", 0.267, 0.0072, 0.5416], ["O", 0.7171, 0.5129, 0.8012], ["Al", 0.9265, 0.847, 0.7369], ["B", 0.897, 0.7094, 0.8209], ["N", 0.8353, 0.7457, 0.7799], ["B", 0.6966, 0.7927, 0.7885], ["N", 0.6987, 0.0607, 0.6594], ["N", 0.6372, 0.1114, 0.9786], ["O", 0.2264, 0.0756, 0.8264], ["N", 0.5458, 0.1414, 0.8412], ["B", 0.3628, 0.7822, 0.8385], ["O", 0.0167, 0.8775, 0.686], ["B", 0.301, 0.2616, 0.622], ["N", 0.6076, 0.9275, 0.9021], ["N", 0.1627, 0.325, 0.7256], ["Al", 0.4524, 0.8774, 0.6802], ["O", 0.033, 0.108, 0.5486], ["O", 0.2005, 0.4721, 0.9546], ["Al", 0.1161, 0.489, 0.723], ["N", 0.1985, 0.6272, 0.7434], ["O", 0.6506, 0.5304, 0.628], ["B", 0.3858, 0.3371, 0.917], ["O", 0.794, 0.9082, 0.714], ["N", 0.4127, 0.1764, 0.7483], ["Al", 0.6787, 0.0237, 0.718], ["N", 0.3345, 0.8059, 0.5766], ["N", 0.3011, 0.2848, 0.8202], ["B", 0.9565, 0.0647, 0.514], ["N", 0.4013, 0.3661, 0.4593], ["N", 0.1796, 0.7727, 0.4892], ["Al", 0.5839, 0.2572, 0.89], ["N", 0.9944, 0.8301, 0.9517], ["Al", 0.128, 0.616, 0.4989], ["N", 0.6022, 0.7178, 0.7669], ["N", 0.3809, 0.8861, 0.8691], ["B", 0.9819, 0.1648, 0.8338], ["Al", 0.0009, 0.8249, 0.4939], ["B", 0.9105, 0.3037, 0.5754], ["N", 0.5277, 0.3733, 0.6993], ["B", 0.0429, 0.5545, 0.8575], ["O", 0.1828, 0.0792, 0.7211], ["B", 0.5669, 0.2569, 0.5827], ["Al", 0.6665, 0.442, 0.6746], ["B", 0.6568, 0.5951, 0.4921], ["N", 0.0301, 0.5244, 0.6726], ["Al", 0.7962, 0.9211, 0.655], ["Al", 0.768, 0.5228, 0.858], ["N", 0.5411, 0.3609, 0.5576], ["B", 0.9725, 0.9937, 0.8832], ["N", 0.5516, 0.7402, 0.6838], ["O", 0.7936, 0.3376, 0.6791], ["B", 0.0892, 0.9139, 0.9325], ["N", 0.5196, 0.969, 0.7263], ["O", 0.812, 0.968, 0.9695], ["N", 0.9513, 0.4716, 0.755], ["B", 0.6439, 0.4092, 0.8103], ["Al", 0.3042, 0.5172, 0.587], ["N", 0.4852, 0.2782, 0.9386], ["B", 0.4092, 0.71, 0.5748], ["N", 0.8291, 0.6992, 0.861], ["N", 0.8699, 0.389, 0.4539], ["B", 0.1148, 0.6064, 0.5824], ["N", 0.377, 0.8902, 0.9744], ["O", 0.7814, 0.7652, 0.9412], ["Al", 0.1655, 0.917, 0.7088], ["N", 0.1668, 0.9262, 0.6336], ["B", 0.5392, 0.7124, 0.7262], ["N", 0.077, 0.2731, 0.9579], ["O", 0.931, 0.4696, 0.8509], ["N", 0.441, 0.687, 0.8284], ["Al", 0.0751, 0.1942, 0.7459], ["Al", 0.9027, 0.0754, 0.5813], ["O", 0.0989, 0.4809, 0.4697], ["O", 0.8737, 0.3881, 0.9894], ["Al", 0.2696, 0.4011, 0.8575], ["N", 0.6175, 0.9871, 0.486], ["N", 0.1952, 0.2535, 0.4939], ["B", 0.4893, 0.2959, 0.6639], ["O", 0.368, 0.2476, 0.6637], ["N", 0.5462, 0.3652, 0.7837], ["N", 0.8636, 0.2266, 0.6038], ["O", 0.9738, 0.6552, 0.4945], ["Al", 0.2464, 0.7774, 0.634], ["N", 0.7543, 0.5646, 0.703], ["N", 0.166, 0.0105, 0.9487], ["N", 0.7154, 0.7097, 0.4789], ["N", 0.7648, 0.7795, 0.6288], ["B", 0.0404, 0.926, 0.6435], ["N", 0.6784, 0.356, 0.8502], ["Al", 0.2896, 0.0066, 0.6018], ["Al", 0.1282, 0.1563, 0.9186], ["Al", 0.8061, 0.395, 0.5086], ["B", 0.1149, 0.5774, 0.942], ["B", 0.2975, 0.6948, 0.726], ["Al", 0.7195, 0.1831, 0.8385], ["N", 0.7266, 0.5402, 0.5318], ["N", 0.5775, 0.2698, 0.632], ["N", 0.4527, 0.5975, 0.5761], ["N", 0.0741, 0.233, 0.808], ["N", 0.8576, 0.9421, 0.8973], ["N", 0.9328, 0.9548, 0.6197], ["Al", 0.448, 0.2292, 0.8033], ["Al", 0.5323, 0.3646, 0.4993], ["O", 0.5204, 0.7308, 0.9527], ["O", 0.2466, 0.8054, 0.8178], ["N", 0.8639, 0.1499, 0.8138], ["N", 0.9983, 0.6466, 0.5985], ["Al", 0.8939, 0.4613, 0.6966], ["O", 0.6836, 0.5441, 0.9748], ["Al", 0.6859, 0.6712, 0.6592], ["N", 0.0784, 0.9002, 0.885], ["N", 0.949, 0.3667, 0.5418], ["Al", 0.2821, 0.2167, 0.7132], ["N", 0.6661, 0.883, 0.8187], ["O", 0.4188, 0.6715, 0.7443], ["B", 0.8404, 0.14, 0.7684], ["B", 0.529, 0.3616, 0.7417], ["N", 0.1694, 0.5308, 0.5478], ["O", 0.2497, 0.1641, 0.6053], ["Al", 0.6685, 0.1224, 0.5164], ["Al", 0.014, 0.4021, 0.8047], ["N", 0.0125, 0.1187, 0.876], ["Al", 0.1365, 0.7234, 0.786], ["Al", 0.1054, 0.3817, 0.5168], ["Al", 0.7124, 0.0401, 0.9274], ["N", 0.024, 0.6736, 0.827], ["N", 0.8757, 0.8693, 0.4516], ["B", 0.1725, 0.3479, 0.9431], ["N", 0.6843, 0.2751, 0.4879], ["N", 0.3844, 0.8726, 0.4674], ["B", 0.517, 0.5143, 0.8879], ["N", 0.0392, 0.0117, 0.4825], ["N", 0.5614, 0.5236, 0.4771], ["Al", 0.8334, 0.6674, 0.5207], ["N", 0.598, 0.135, 0.5695], ["N", 0.8753, 0.8219, 0.5389], ["Al", 0.9866, 0.745, 0.8886], ["N", 0.2942, 0.8, 0.6955], ["N", 0.253, 0.2958, 0.911], ["O", 0.0767, 0.8591, 0.7593], ["Al", 0.2215, 0.9373, 0.8521], ["N", 0.1153, 0.6377, 0.983], ["Al", 0.7464, 0.2178, 0.6452], ["Al", 0.4613, 0.8673, 0.922], ["Al", 0.1647, 0.1035, 0.5144], ["B", 0.2055, 0.1981, 0.8188], ["B", 0.8605, 0.8692, 0.9417], ["Al", 0.7637, 0.9052, 0.5001], ["Al", 0.6625, 0.6592, 0.9392], ["Al", 0.7364, 0.844, 0.8706], ["O", 0.9304, 0.1322, 0.7382], ["B", 0.0625, 0.5931, 0.6377], ["O", 0.3036, 0.3755, 0.6083], ["N", 0.6252, 0.5689, 0.8912], ["O", 0.7231, 0.173, 0.8969], ["N", 0.4112, 0.4449, 0.8889], ["Al", 0.5645, 0.0633, 0.6208], ["O", 0.7185, 0.1316, 0.7569], ["Al", 0.3048, 0.8618, 0.5202]]}, "structure_after_r2scan": {"lattice_angstrom": [[10.88, 0.0, 0.0], [0.0, 10.88, 0.0], [0.0, 0.0, 31.343]], "sites_fractional": [["Si", 0.9742, 0.9851, 0.4285], ["Si", 0.2813, 0.2739, 0.4442], ["Si", 0.9952, 0.46, 0.4274], ["Si", 0.267, 0.7965, 0.4381], ["Si", 0.5116, 0.958, 0.4446], ["Si", 0.7571, 0.2904, 0.4336], ["Si", 0.4792, 0.4871, 0.4305], ["Si", 0.7749, 0.7562, 0.4275], ["Si", 0.14, 0.3536, 0.3886], ["Si", 0.3896, 0.1173, 0.4025], ["Si", 0.1289, 0.8871, 0.3885], ["Si", 0.3593, 0.6323, 0.3948], ["Si", 0.6197, 0.3844, 0.3859], ["Si", 0.8612, 0.1338, 0.3926], ["Si", 0.6234, 0.8635, 0.3891], ["Si", 0.8922, 0.6175, 0.389], ["Si", 0.9986, 0.2436, 0.3469], ["Si", 0.2615, 0.0112, 0.3491], ["Si", 0.0067, 0.7525, 0.3464], ["Si", 0.247, 0.5004, 0.3478], ["Si", 0.4967, 0.2439, 0.349], ["Si", 0.7453, 0.9993, 0.3478], ["Si", 0.4939, 0.7434, 0.3474], ["Si", 0.7545, 0.5037, 0.3457], ["Si", 0.125, 0.125, 0.3037], ["Si", 0.375, 0.375, 0.3037], ["Si", 0.125, 0.625, 0.3037], ["Si", 0.375, 0.875, 0.3037], ["Si", 0.625, 0.125, 0.3037], ["Si", 0.875, 0.375, 0.3037], ["Si", 0.625, 0.625, 0.3037], ["Si", 0.875, 0.875, 0.3037], ["Si", 0.0, 0.0, 0.2603], ["Si", 0.25, 0.25, 0.2603], ["Si", 0.0, 0.5, 0.2603], ["Si", 0.25, 0.75, 0.2603], ["Si", 0.5, 0.0, 0.2603], ["Si", 0.75, 0.25, 0.2603], ["Si", 0.5, 0.5, 0.2603], ["Si", 0.75, 0.75, 0.2603], ["Si", 0.125, 0.375, 0.2169], ["Si", 0.375, 0.125, 0.2169], ["Si", 0.125, 0.875, 0.2169], ["Si", 0.375, 0.625, 0.2169], ["Si", 0.625, 0.375, 0.2169], ["Si", 0.875, 0.125, 0.2169], ["Si", 0.625, 0.875, 0.2169], ["Si", 0.875, 0.625, 0.2169], ["Si", 0.0, 0.25, 0.1736], ["Si", 0.25, 0.0, 0.1736], ["Si", 0.0, 0.75, 0.1736], ["Si", 0.25, 0.5, 0.1736], ["Si", 0.5, 0.25, 0.1736], ["Si", 0.75, 0.0, 0.1736], ["Si", 0.5, 0.75, 0.1736], ["Si", 0.75, 0.5, 0.1736], ["Si", 0.125, 0.125, 0.1302], ["Si", 0.375, 0.375, 0.1302], ["Si", 0.125, 0.625, 0.1302], ["Si", 0.375, 0.875, 0.1302], ["Si", 0.625, 0.125, 0.1302], ["Si", 0.875, 0.375, 0.1302], ["Si", 0.625, 0.625, 0.1302], ["Si", 0.875, 0.875, 0.1302], ["Si", 0.0026, 0.0017, 0.0861], ["Si", 0.253, 0.2489, 0.0849], ["Si", 0.9933, 0.5112, 0.089], ["Si", 0.2502, 0.7488, 0.0869], ["Si", 0.4906, 0.007, 0.0847], ["Si", 0.7503, 0.2496, 0.0876], ["Si", 0.502, 0.496, 0.0846], ["Si", 0.7466, 0.7521, 0.0869], ["Si", 0.1177, 0.3816, 0.0494], ["Si", 0.3697, 0.1308, 0.0336], ["Si", 0.1322, 0.8789, 0.0433], ["Si", 0.3763, 0.6261, 0.0411], ["Si", 0.6218, 0.3612, 0.0415], ["Si", 0.884, 0.1349, 0.0436], ["Si", 0.6172, 0.8747, 0.0448], ["Si", 0.8749, 0.6361, 0.0424], ["Si", 0.9856, 0.2903, 0.0005], ["Si", 0.2598, 0.9788, 0.9927], ["Si", 0.0194, 0.7495, 0.9993], ["Si", 0.2092, 0.5305, 0.0078], ["Si", 0.5308, 0.2198, 0.9883], ["Si", 0.7315, 0.0234, 0.0093], ["Si", 0.4682, 0.7817, 0.9992], ["Si", 0.7707, 0.477, 0.0073], ["Al", 0.902, 0.7834, 0.5919], ["B", 0.473, 0.0876, 0.7342], ["Al", 0.5456, 0.9666, 0.8479], ["N", 0.0695, 0.5951, 0.9005], ["O", 0.143, 0.4734, 0.8352], ["N", 0.2059, 0.6144, 0.6191], ["N", 0.8325, 0.0571, 0.5228], ["Al", 0.8123, 0.5802, 0.7567], ["Al", 0.6067, 0.5069, 0.5735], ["N", 0.4302, 0.9801, 0.6315], ["B", 0.4926, 0.6877, 0.7854], ["O", 0.2679, 0.0071, 0.5397], ["O", 0.7212, 0.5114, 0.7978], ["Al", 0.9311, 0.8523, 0.735], ["B", 0.9039, 0.7088, 0.8188], ["N", 0.8417, 0.7479, 0.7781], ["B", 0.7022, 0.7936, 0.7875], ["N", 0.7024, 0.0572, 0.6554], ["N", 0.6385, 0.1106, 0.9775], ["O", 0.2269, 0.0657, 0.82], ["N", 0.5538, 0.1386, 0.8409], ["B", 0.3664, 0.779, 0.8364], ["O", 0.0214, 0.8788, 0.6837], ["B", 0.3022, 0.2611, 0.6193], ["N", 0.6087, 0.9275, 0.9014], ["N", 0.1621, 0.3195, 0.7228], ["Al", 0.4549, 0.8808, 0.6773], ["O", 0.0341, 0.1074, 0.5461], ["O", 0.2051, 0.4693, 0.9536], ["Al", 0.1204, 0.4856, 0.7209], ["N", 0.2071, 0.6229, 0.7405], ["O", 0.6519, 0.525, 0.6281], ["B", 0.3898, 0.3358, 0.9155], ["O", 0.7957, 0.9022, 0.7101], ["N", 0.4301, 0.201, 0.7439], ["Al", 0.6844, 0.0211, 0.7138], ["N", 0.3381, 0.8008, 0.5728], ["N", 0.3042, 0.2755, 0.8193], ["B", 0.958, 0.0627, 0.5117], ["N", 0.4044, 0.3666, 0.4569], ["N", 0.1807, 0.7738, 0.4871], ["Al", 0.5923, 0.2623, 0.8903], ["N", 0.9933, 0.8258, 0.9496], ["Al", 0.1305, 0.6158, 0.4963], ["N", 0.6069, 0.7226, 0.7647], ["N", 0.3841, 0.8826, 0.8673], ["B", 0.9855, 0.1625, 0.8323], ["Al", 0.0035, 0.824, 0.4911], ["B", 0.9151, 0.3032, 0.5733], ["N", 0.5352, 0.3605, 0.6978], ["B", 0.0479, 0.552, 0.855], ["O", 0.1973, 0.0752, 0.719], ["B", 0.5695, 0.2532, 0.579], ["Al", 0.6687, 0.4418, 0.6767], ["B", 0.6595, 0.5952, 0.4904], ["N", 0.0362, 0.521, 0.6699], ["Al", 0.7982, 0.9158, 0.6512], ["Al", 0.7706, 0.5211, 0.8553], ["N", 0.548, 0.3598, 0.555], ["B", 0.9753, 0.9916, 0.8818], ["N", 0.5612, 0.7495, 0.6818], ["O", 0.7972, 0.3368, 0.6772], ["B", 0.0893, 0.9103, 0.9309], ["N", 0.5184, 0.982, 0.7229], ["O", 0.8108, 0.9634, 0.9681], ["N", 0.9571, 0.4708, 0.7523], ["B", 0.6474, 0.4059, 0.8065], ["Al", 0.3119, 0.5155, 0.5836], ["N", 0.4895, 0.2801, 0.9376], ["B", 0.4168, 0.7081, 0.5716], ["N", 0.8362, 0.6987, 0.8586], ["N", 0.872, 0.3903, 0.4511], ["B", 0.1232, 0.6054, 0.5802], ["N", 0.377, 0.8878, 0.9731], ["O", 0.7773, 0.7657, 0.9352], ["Al", 0.1712, 0.9124, 0.7066], ["N", 0.1693, 0.9215, 0.6298], ["B", 0.5467, 0.7159, 0.7238], ["N", 0.08, 0.2706, 0.9565], ["O", 0.934, 0.4674, 0.8483], ["N", 0.4429, 0.6842, 0.8245], ["Al", 0.0816, 0.1859, 0.7448], ["Al", 0.9034, 0.0744, 0.5788], ["O", 0.1029, 0.4803, 0.4671], ["O", 0.8766, 0.3861, 0.9864], ["Al", 0.2723, 0.3956, 0.8556], ["N", 0.6217, 0.9856, 0.4822], ["N", 0.1977, 0.2527, 0.4915], ["B", 0.4949, 0.2927, 0.6612], ["O", 0.3694, 0.2483, 0.6604], ["N", 0.5534, 0.3545, 0.7807], ["N", 0.8651, 0.2259, 0.6011], ["O", 0.9763, 0.654, 0.4911], ["Al", 0.2544, 0.7763, 0.6306], ["N", 0.7612, 0.5662, 0.7012], ["N", 0.1662, 0.0064, 0.9472], ["N", 0.7176, 0.7101, 0.477], ["N", 0.769, 0.7742, 0.6246], ["B", 0.0439, 0.9241, 0.6406], ["N", 0.6824, 0.3572, 0.848], ["Al", 0.2888, 0.0089, 0.5996], ["Al", 0.132, 0.1539, 0.9177], ["Al", 0.8094, 0.3939, 0.5062], ["B", 0.1184, 0.574, 0.9403], ["B", 0.3054, 0.6911, 0.7229], ["Al", 0.7252, 0.185, 0.8387], ["N", 0.7308, 0.5394, 0.5298], ["N", 0.5784, 0.2605, 0.6285], ["N", 0.4607, 0.5955, 0.5728], ["N", 0.0771, 0.2297, 0.8059], ["N", 0.8595, 0.9448, 0.8957], ["N", 0.9361, 0.9525, 0.6168], ["Al", 0.457, 0.2308, 0.8058], ["Al", 0.5371, 0.3639, 0.4967], ["O", 0.5212, 0.7284, 0.9517], ["O", 0.2501, 0.8022, 0.8158], ["N", 0.8665, 0.1481, 0.8124], ["N", 0.0074, 0.647, 0.5965], ["Al", 0.8986, 0.4601, 0.694], ["O", 0.6928, 0.5374, 0.9699], ["Al", 0.6912, 0.6694, 0.6571], ["N", 0.0808, 0.8957, 0.883], ["N", 0.9531, 0.3656, 0.5393], ["Al", 0.284, 0.2181, 0.7091], ["N", 0.6714, 0.8802, 0.8187], ["O", 0.4275, 0.6678, 0.7403], ["B", 0.8475, 0.1291, 0.7673], ["B", 0.5156, 0.3202, 0.7397], ["N", 0.1755, 0.5317, 0.5451], ["O", 0.2441, 0.1644, 0.6043], ["Al", 0.6714, 0.1201, 0.513], ["Al", 0.0168, 0.3994, 0.8026], ["N", 0.0192, 0.1155, 0.8737], ["Al", 0.143, 0.7187, 0.7834], ["Al", 0.1106, 0.3817, 0.5147], ["Al", 0.7136, 0.0404, 0.9264], ["N", 0.0296, 0.6688, 0.8238], ["N", 0.8776, 0.8687, 0.4487], ["B", 0.1762, 0.3453, 0.9419], ["N", 0.6884, 0.2739, 0.4852], ["N", 0.3843, 0.8758, 0.4643], ["B", 0.5188, 0.5148, 0.8842], ["N", 0.0407, 0.0114, 0.4798], ["N", 0.566, 0.5233, 0.4744], ["Al", 0.8371, 0.6659, 0.518], ["N", 0.5965, 0.1311, 0.565], ["N", 0.8802, 0.8198, 0.536], ["Al", 0.9901, 0.7406, 0.8878], ["N", 0.2996, 0.7971, 0.6923], ["N", 0.2568, 0.2939, 0.9096], ["O", 0.0838, 0.8539, 0.756], ["Al", 0.2243, 0.9335, 0.8499], ["N", 0.1157, 0.6348, 0.9811], ["Al", 0.7486, 0.2179, 0.6427], ["Al", 0.4628, 0.8665, 0.9212], ["Al", 0.166, 0.1027, 0.5119], ["B", 0.2082, 0.1904, 0.8166], ["B", 0.8603, 0.8682, 0.9393], ["Al", 0.7654, 0.902, 0.4976], ["Al", 0.6616, 0.6561, 0.9373], ["Al", 0.739, 0.8387, 0.8718], ["O", 0.9435, 0.1063, 0.7394], ["B", 0.0702, 0.5919, 0.6357], ["O", 0.3104, 0.3719, 0.6031], ["N", 0.6254, 0.5724, 0.8875], ["O", 0.7296, 0.1756, 0.8969], ["N", 0.4156, 0.4404, 0.8853], ["Al", 0.5652, 0.0658, 0.6175], ["O", 0.7288, 0.126, 0.7526], ["Al", 0.3071, 0.863, 0.5176]]}, "definitions": "The barrier for holes is the channel's valence edge less the insulator's, and that for electrons is the insulator's conduction edge less the channel's. By our own rule, the glass's valence edge passes over one filled level for every 20 anions, which in oxides usually puts it 0.2 to 0.7 eV under the highest, and with nitrogen can put it further. Its conduction edge passes over up to as many empty levels that are spread over fewer than ten atoms.", "run_times": ["r²SCAN and HSE06 on the channel's crystal in our DFT code (8 atoms): 26 s on 16 vCPUs (Intel Xeon).", "melt, quench and vibrations of the glass with PET-MAD, 6 runs (137 atoms): 3,500 to 3,659 s each on 4 vCPUs (AMD EPYC).", "r²SCAN relaxation of the glass in our DFT code, 6 runs (137 atoms): 143 to 413 s each on 16 vCPUs (AMD EPYC, Intel Xeon).", "levels of the glass in our DFT code, once with HSE06 and twice with dielectric-dependent PBE0, 6 runs (137 atoms): 150 to 351 s each on 16 vCPUs (AMD EPYC, Intel Xeon).", "melt and quench of the insulator on the channel with PET-MAD, 10 runs (258 atoms): 602 to 1,133 s each on 16 vCPUs (AMD EPYC, Intel Xeon).", "r²SCAN relaxation of the stack in our DFT code, 10 runs (258 atoms): 82 to 277 s each on 16 vCPUs (AMD EPYC, Intel Xeon)."]}